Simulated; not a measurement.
{"formula": "HfZr2Ir3", "space_group": "Immm", "property": "Bader charges", "method": {"name": "r²SCAN, with Bader's analysis of the density", "program": "our DFT code", "known_error": "In our tests on over 100 crystals, our DFT code's and VASP's mean charges of an element differed by 0.01 e in the median, and by about 0.3 e at most, in perchlorates, where our DFT code's match a calculation with all the electrons."}, "notes": ["Sites are numbered by element in the order of the structure's list, and are given only where an element's atoms differ by 0.05 e or more.", "A Bader charge is not an oxidation state: in a salt it's usually smaller, and in an alloy it also counts how the atoms share the space.", "Our own script averages the atoms' charges, and gives any maximum of the density on a bond between two like atoms of a non-metal or metalloid to those atoms.", "Electrons between the atoms, as in an electride, count as an atom's unless the density has a maximum there.", "The values leave out spin–orbit coupling."], "values": {"mean_charges_e": {"Hf": 1.78, "Zr": 1.74, "Ir": -1.76}, "charges_of_unlike_sites_e": {"Ir1": -1.5, "Ir2": -1.89}, "mean_basin_volumes_Å3": {"Hf": 11.6, "Zr": 13.2, "Ir": 23.5}}, "structure": {"cell": {"a": 3.233, "b": 4.433, "c": 15.149}, "sites": [["Hf", "2a", 0, 0, 0], ["Zr", "4j", 0.5, 0, 0.3252], ["Ir", "2c", 0.5, 0.5, 0], ["Ir", "4j", 0.5, 0, 0.1438]], "relaxed_in": "r²SCAN", "starting_structure": "a calculated one from the Alexandria database"}, "ground_state": {"method": "r²SCAN", "program": "our DFT code", "energy_above_hull_meV_per_atom": 0, "magnetic_order": "none"}, "run_times": {"this_property": ["Our DFT code, r²SCAN single point with Bader charges (6 atoms, 972 k-points): 32 s on 4 vCPUs (AMD EPYC)."]}}